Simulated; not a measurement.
{"formula": "MoPd12In3", "space_group": "P4/mmm", "property": "Bader charges", "method": {"name": "r²SCAN, with Bader's analysis of the density", "program": "our DFT code", "known_error": "In our tests on over 100 crystals, our DFT code's and VASP's mean charges of an element differed by 0.01 e in the median, and by about 0.3 e at most, in perchlorates, where our DFT code's match a calculation with all the electrons."}, "notes": ["A Bader charge is not an oxidation state: in a salt it's usually smaller, and in an alloy it also counts how the atoms share the space.", "Our own script averages the atoms' charges, and gives any maximum of the density on a bond between two like atoms of a non-metal or metalloid to those atoms.", "Electrons between the atoms, as in an electride, count as an atom's unless the density has a maximum there.", "The remaining notes are on the crystal's structure and ground state.", "r²SCAN can give a metal moments that are too large, or that the real one lacks, and can choose the wrong order."], "caution": "The crystal's structure or ground state is in some doubt; see the notes after the results.", "structure": {"cell": {"a": 3.953, "c": 16.067}, "sites": [["Mo", "1a", 0, 0, 0], ["Pd", "1c", 0.5, 0.5, 0], ["Pd", "1d", 0.5, 0.5, 0.5], ["Pd", "2h", 0.5, 0.5, 0.2439], ["Pd", "4i", 0, 0.5, 0.1165], ["Pd", "4i", 0, 0.5, 0.3732], ["In", "1b", 0, 0, 0.5], ["In", "2g", 0, 0, 0.2504]], "relaxed_in": "r²SCAN", "starting_structure": "a calculated one from the Alexandria database"}, "values": {"mean_charges_e": {"Mo": 1.08, "Pd": -0.3, "In": 0.83}, "mean_basin_volumes_Å3": {"Mo": 13.4, "Pd": 16.1, "In": 14.7}}, "ground_state": {"method": "r²SCAN", "program": "our DFT code", "energy_above_hull_meV_per_atom": 15, "magnetic_order": "ferromagnetic", "kind_of_order_is_decided_in_this_method": false}, "notes_on_the_results": {"notes": ["The remaining notes are on the crystal's structure and ground state.", "The magnetic order is undecided, since the lowest states are too close to rank with confidence."]}, "run_times": {"this_property": ["Our DFT code, r²SCAN single point with Bader charges (16 atoms, 1,152 k-points, spin-polarised): 2.1 min on 16 vCPUs (AMD EPYC)."]}}